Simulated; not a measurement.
{"formula": "Y3RhIr2ZnSn2", "space_group": "Amm2", "property": "Mössbauer parameters", "of": {"nucleus": "193Ir"}, "method": {"name": "r²SCAN", "program": "dft", "known_error": "These runs use's own PAW data, which differ from the ground state's."}, "notes": ["Spin–orbit coupling is left out, which can move the gradients at and beside Ir and Sn. In our tests it moved some heavy elements' by next to nothing, and Bi's in Bi₂Se₃ by over half."], "structure": {"cell": {"a": 3.858, "b": 12.779, "c": 7.437}, "sites": [["Y", "2a", 0, 0, 0], ["Y", "4d", 0, 0.2, 0.3738], ["Rh", "2a", 0, 0, 0.5753], ["Ir", "4e", 0.5, 0.1673, 0.0767], ["Zn", "2b", 0.5, 0, 0.319], ["Sn", "4e", 0.5, 0.1264, 0.7073]], "relaxed_in": "r²SCAN", "starting_structure": "a calculated one from the Open Quantum Materials Database"}, "values": {"sites": {"Ir": {"isomer_shift_mm_per_s": 1.31, "quadrupole_splitting_mm_per_s": 5.5, "Vzz_1e21_V_per_m2": 34.1, "asymmetry": 0.53, "Vzz_axis": "along a"}}}, "ground_state": {"method": "r²SCAN", "program": "dft", "energy_above_hull_meV_per_atom": 34, "magnetic_order": "none"}, "notes_on_the_results": {"notes": ["The parameters are for atoms at rest. Velocities are for the γ ray of 73 keV. The splitting has the sign of eQVzz, for the ground level's tabulated quadrupole moment Q of +751 mb (Stone, IAEA, INDC(NDS)-0833, 2021).", "By Löwdin's projections in the DFT code, Ir's d orbitals hold 8.27 electrons, and dxy + dx²−y² − (dxz + dyz)/2 − dz² is −0.02, with z along the axis of Vzz. These counts move charge from anions to cations, so they compare only between sites with like neighbours, and to about 0.03 electron. A positive imbalance makes Vzz more positive, but uneven p orbitals, which aren't counted, often outweigh it.", "The isomer shift is against Ir metal, from the density at the nucleus by a straight line that is fitted to the measured shifts of 7 sites. So few sites make the known error itself unsure, and five of them are complex ions, which we calculated in salts of our own choice."]}, "run_times": {"this_property": ["r²SCAN single point with electric field gradients (9 atoms, 2,112 k-points): 4.4 min on 4 vCPUs (Intel Xeon).", "r²SCAN single point with electric field gradients on a coarser k-mesh as a check (9 atoms, 1,092 k-points): 1.8 min on 4 vCPUs (Intel Xeon).", "r²SCAN single point (9 atoms, 480 k-points): 49 s on 4 vCPUs (AMD EPYC).", "Together these used 28 vCPU-minutes."]}}